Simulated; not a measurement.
{"formula": "ScIrAl2", "space_group": "Cmcm", "property": "Bader charges", "method": {"name": "r²SCAN, with Bader's analysis of the density", "program": "our DFT code", "known_error": "In our tests on over 100 crystals, our DFT code's and VASP's mean charges of an element differed by 0.01 e in the median, and by about 0.3 e at most, in perchlorates, where our DFT code's match a calculation with all the electrons."}, "notes": ["A Bader charge is not an oxidation state: in a salt it's usually smaller, and in an alloy it also counts how the atoms share the space.", "Our own script averages the atoms' charges, and gives any maximum of the density on a bond between two like atoms of a non-metal or metalloid to those atoms.", "Electrons between the atoms, as in an electride, count as an atom's unless the density has a maximum there.", "The values leave out spin–orbit coupling."], "values": {"mean_charges_e": {"Sc": 1.62, "Ir": -4.27, "Al": 1.33}, "mean_basin_volumes_Å3": {"Sc": 11.4, "Ir": 36.2, "Al": 10.6}}, "structure": {"cell": {"a": 4.107, "b": 9.554, "c": 7.025}, "sites": [["Sc", "4c", 0, 0.0701, 0.25], ["Ir", "4c", 0, 0.7871, 0.25], ["Al", "8f", 0, 0.353, 0.0529]], "relaxed_in": "r²SCAN", "starting_structure": "a calculated one from the Alexandria database"}, "ground_state": {"method": "r²SCAN", "program": "our DFT code", "energy_above_hull_meV_per_atom": 75, "magnetic_order": "none"}, "run_times": {"this_property": ["Our DFT code, r²SCAN single point with Bader charges (8 atoms, 800 k-points): 46 s on 4 vCPUs (Intel Xeon)."]}}